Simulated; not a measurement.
{"formula": "Ti2InC", "space_group": "P6_3/mmc", "property": "cell", "units": {"volume": "Å³ per atom", "a": "Å", "c": "Å"}, "notes": ["A calculated cell leaves out zero-point and thermal expansion, unless its method names them.", "The starting structure is a calculated one from the Materials Project, with 8 atoms in the primitive cell.", "A method without structure_from relaxed the crystal itself. Its time sums all of its runs on this crystal, with any search of magnetic orders. A method with structure_from starts from that ground state, whose runs its time leaves out, and so does one with relaxed_again_from, which then relaxes the crystal by its own method. Runs on elements and free atoms, which many crystals share, are mostly left out too. Machines differ, so like runs' times can differ severalfold. K-points are counted before symmetry."], "calculated": {"the local density approximation": [{"method": "LDA", "program": "our DFT code", "values": {"volume": 14.27, "a": 3.081, "c": 13.882}, "vCPU_hours": 0.048, "longest_run": "Our DFT code, LDA single point (8 atoms, 1,024 k-points): 9 s on 4 vCPUs (Intel Xeon)"}], "GGAs": [{"method": "AM05", "program": "VASP 6.6.1", "values": {"volume": 14.64, "a": 3.104, "c": 14.039}}, {"method": "BLYP", "program": "our DFT code", "values": {"volume": 15.82, "a": 3.191, "c": 14.351}, "vCPU_hours": 0.049, "longest_run": "Our DFT code, BLYP relaxation (8 atoms, 432 k-points, 6 steps): 9 s on 4 vCPUs (AMD EPYC)"}, {"method": "PBE", "program": "our DFT code", "values": {"volume": 15.21, "a": 3.144, "c": 14.214}, "vCPU_hours": 0.049, "longest_run": "Our DFT code, PBE single point (8 atoms, 128 k-points, spin-polarised): 8 s on 4 vCPUs (Intel Xeon)"}, {"method": "PBEsol", "program": "our DFT code", "values": {"volume": 14.67, "a": 3.108, "c": 14.034}, "vCPU_hours": 0.056, "longest_run": "Our DFT code, PBEsol relaxation (8 atoms, 432 k-points, 6 steps): 11 s on 4 vCPUs (Intel Xeon)"}, {"method": "revPBE", "program": "our DFT code", "values": {"volume": 15.48, "a": 3.161, "c": 14.308}, "vCPU_hours": 0.057, "longest_run": "Our DFT code, revPBE single point with band energies (8 atoms, 441 k-points, bands at 164 k-points): 11 s on 4 vCPUs (Intel Xeon)"}, {"method": "RPBE", "program": "our DFT code", "values": {"volume": 15.58, "a": 3.167, "c": 14.346}, "vCPU_hours": 0.052, "longest_run": "Our DFT code, RPBE single point (8 atoms, 1,024 k-points): 11 s on 4 vCPUs (Intel Xeon)"}, {"method": "PBEsol, at 300 K with vibrations, on the crystal relaxed again in that", "program": "Our DFT code; the learned potential PET-OMAD; the learned potential PET-MAD; the learned potential PET-OMat", "relaxed_again_from": "r²SCAN", "calculation": "quasi-harmonic phonons", "notes": ["Learned potentials only chose its wavevectors and screened its stability."], "values": {"volume": 14.81}, "details": {"volume": "and 14.67 without them"}, "vCPU_hours": 3.1, "longest_run": "Our DFT code, PBEsol single point (16 atoms, 132 k-points): 54 s on 4 vCPUs (Intel Xeon)"}], "GGAs with dispersion forces": [{"method": "BEEF-vdW", "program": "VASP 6.6.1", "values": {"volume": 15.25, "a": 3.147, "c": 14.225}}, {"method": "optB86b-vdW", "program": "VASP 6.6.1", "values": {"volume": 14.88, "a": 3.126, "c": 14.072}}, {"method": "optB88-vdW", "program": "VASP 6.6.1", "values": {"volume": 15.09, "a": 3.142, "c": 14.121}}, {"method": "PBE+D3", "program": "our DFT code", "values": {"volume": 14.64, "a": 3.107, "c": 14.01}, "vCPU_hours": 0.057, "longest_run": "Our DFT code, PBE+D3 single point (8 atoms, 1,024 k-points): 10 s on 4 vCPUs (Intel Xeon)"}, {"method": "rev-vdW-DF2", "program": "VASP 6.6.1", "values": {"volume": 14.92, "a": 3.128, "c": 14.082}}, {"method": "revPBE+D3", "program": "our DFT code", "values": {"volume": 14.39, "a": 3.09, "c": 13.927}, "vCPU_hours": 0.051, "longest_run": "Our DFT code, revPBE+D3 relaxation (8 atoms, 432 k-points, 7 steps): 9 s on 4 vCPUs (AMD EPYC)"}, {"method": "rVV10", "program": "VASP 6.6.1", "values": {"volume": 15.37, "a": 3.16, "c": 14.219}}, {"method": "vdW-DF-cx", "program": "VASP 6.6.1", "values": {"volume": 14.73, "a": 3.115, "c": 14.027}}, {"method": "vdW-DF2", "program": "VASP 6.6.1", "values": {"volume": 16.09, "a": 3.211, "c": 14.411}}, {"method": "vdW-DF3-opt2", "program": "VASP 6.6.1", "values": {"volume": 14.85, "a": 3.124, "c": 14.06}}], "meta-GGAs": [{"method": "LAK", "program": "VASP 6.6.1", "values": {"volume": 15.47, "a": 3.159, "c": 14.327}}, {"method": "MS2", "program": "VASP 6.6.1", "values": {"volume": 14.84, "a": 3.121, "c": 14.07}}, {"method": "revTPSS", "program": "VASP 6.6.1", "values": {"volume": 14.75, "a": 3.115, "c": 14.044}}, {"method": "r²SCAN", "program": "our DFT code", "values": {"volume": 15.01, "a": 3.132, "c": 14.138}, "vCPU_hours": 0.067, "longest_run": "Our DFT code, r²SCAN single point (8 atoms, 1,024 k-points): 12 s on 4 vCPUs (Intel Xeon)"}, {"method": "r²SCAN", "program": "VASP 6.6.1", "values": {"volume": 15.01, "a": 3.132, "c": 14.141}}, {"method": "r²SCAN+D3", "program": "our DFT code", "values": {"volume": 14.76, "a": 3.115, "c": 14.05}, "vCPU_hours": 0.068, "longest_run": "Our DFT code, r²SCAN+D3 single point (8 atoms, 1,024 k-points): 12 s on 4 vCPUs (Intel Xeon)"}, {"method": "r²SCAN+D4", "program": "our DFT code", "values": {"volume": 14.9, "a": 3.125, "c": 14.098}, "vCPU_hours": 0.061, "longest_run": "Our DFT code, r²SCAN+D4 single point with band energies (8 atoms, 507 k-points, bands at 164 k-points): 11 s on 4 vCPUs (AMD EPYC)"}, {"method": "r²SCAN+rVV10", "program": "our DFT code", "values": {"volume": 14.88, "a": 3.124, "c": 14.088}, "vCPU_hours": 0.11, "longest_run": "Our DFT code, r²SCAN+rVV10 single point (8 atoms, 128 k-points, spin-polarised): 9 s on 4 vCPUs (Intel Xeon)"}, {"method": "SCAN", "program": "VASP 6.6.1", "values": {"volume": 14.86, "a": 3.125, "c": 14.057}}, {"method": "r²SCAN, at 300 K with vibrations", "program": "Our DFT code; the learned potential PET-OMAD; the learned potential PET-MAD; the learned potential PET-OMat", "structure_from": "r²SCAN", "calculation": "quasi-harmonic phonons", "notes": ["Learned potentials only chose its wavevectors and screened its stability."], "values": {"volume": 15.15}, "details": {"volume": "and 15.01 without them"}, "vCPU_hours": 5.3, "longest_run": "Our DFT code, r²SCAN single point (32 atoms, 72 k-points): 2.7 min on 16 vCPUs (Intel Xeon)"}], "hybrid functionals": [{"method": "B3LYP", "program": "our DFT code", "values": {"volume": 15.3, "a": 3.153, "c": 14.224}, "vCPU_hours": 1.6, "longest_run": "Our DFT code, B3LYP single point (8 atoms, 128 k-points, spin-polarised): 2.1 min on 16 vCPUs (Intel Xeon)"}, {"method": "HSE06", "program": "our DFT code", "values": {"volume": 14.84, "a": 3.115, "c": 14.125}, "vCPU_hours": 0.88, "longest_run": "Our DFT code, HSE06 relaxation (8 atoms, 128 k-points, 5 steps): 73 s on 16 vCPUs (AMD EPYC)"}, {"method": "HSE06+D3", "program": "our DFT code", "values": {"volume": 14.14, "a": 3.069, "c": 13.869}, "vCPU_hours": 1.2, "longest_run": "Our DFT code, HSE06+D3 single point (8 atoms, 128 k-points, spin-polarised): 84 s on 16 vCPUs (AMD EPYC)"}, {"method": "HSEsol", "program": "our DFT code", "values": {"volume": 14.49, "a": 3.092, "c": 14.002}, "vCPU_hours": 0.97, "longest_run": "Our DFT code, HSEsol relaxation (8 atoms, 128 k-points, 6 steps): 94 s on 16 vCPUs (AMD EPYC)"}, {"method": "PBE0", "program": "our DFT code", "values": {"volume": 14.82, "a": 3.114, "c": 14.116}, "vCPU_hours": 1.3, "longest_run": "Our DFT code, PBE0 single point (8 atoms, 128 k-points, spin-polarised): 95 s on 16 vCPUs (Intel Xeon)"}, {"method": "r²SCAN0", "program": "our DFT code", "values": {"volume": 14.72, "a": 3.108, "c": 14.075}, "vCPU_hours": 1.2, "longest_run": "Our DFT code, r²SCAN0 relaxation (8 atoms, 128 k-points, 6 steps): 97 s on 16 vCPUs (AMD EPYC)"}, {"method": "r²SCANh", "program": "our DFT code", "values": {"volume": 14.89, "a": 3.122, "c": 14.12}, "vCPU_hours": 1.5, "longest_run": "Our DFT code, r²SCANh relaxation (8 atoms, 128 k-points, 5 steps): 2.0 min on 16 vCPUs (Intel Xeon)"}]}, "without_a_value": [{"methods": ["OFR2 in VASP"], "why": "Our set-up doesn't run it."}, {"methods": ["r²SCAN-L in VASP"], "why": "Our set-up doesn't run it."}, {"methods": ["AFQMC on the volume, on r²SCAN in our DFT code"], "why": "Our set-up doesn't run it: As it's set up here, AFQMC walks closed shells at one k-point, so it takes only an insulator without moments, and this crystal isn't one."}]}